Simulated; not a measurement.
{"what": "The passage of one Pd atom through graphene with a single C vacancy, at 4% biaxial tension.", "series": ["Metals through graphene with a single C vacancy, at 4% biaxial tension (the metal changes)", "Pd through graphene with a single C vacancy, under biaxial tension (the strain changes)"], "method": "Plane-wave PAW DFT in our DFT code, with a smooth cutoff about 390 eV, Gaussian smearing of 0.05 eV, a dipole correction and a search for lower electronic states at each minimum and top. Structures, and every value that names no other method, are from r²SCAN+rVV10 on a shifted 2×2 k-mesh, at its own lattice constant. The values of HSE06+rVV10, rev-vdW-DF2, RPBE are single points at those structures, and not their own minima or saddles. HSE06's rVV10 has our DFT code's own fitted damping. RPBE has no dispersion. Each value under energies includes the change that r²SCAN+rVV10 gave on a shifted 4×4 k-mesh. The periodic cell is neutral, with one guest, and the sheet free-standing, with no substrate, metal film or field. Energies are static, with no zero-point or thermal terms, and with collinear spin and no spin–orbit coupling.", "search": "The learned potential PET-MAD-S 1.6 proposed the structures: it dropped the atom on up to ten spots of each face (or of one, where they're alike) and put it at 16 random places in the sheet, all within 2.3 Å of the defect's middle, and relaxed 11 ways through, of which 1 had its minima relaxed in DFT. The minima and tops given here were then relaxed in r²SCAN+rVV10, with every atom free and the cell fixed, the tops by a climbing elastic band. The atom was also dropped into the widest channel in r²SCAN+rVV10 itself. The path is the lowest over all those hops, which may be joined through copies by symmetry. Hops that looked far lower than the highest weren't climbed. No path was tried on which the atom stays behind in place of one of the sheet's, so a lower route may exist.", "lab_check": "The barriers are unchecked, as we found no measured one for a metal's passage through a known opening. Against related measurements, mostly on supported sheets or bulk crystals, r²SCAN+rVV10 missed two of our marks. Taking a top under the free atom's energy plus 0.3 eV as passable, it gave 4 of 5 reported outcomes (3 of them inferred with DFT's help), but not the only one that was blocked, Au at bilayer silica. For K on graphene it gave a binding 46% (0.46 eV) stronger, and a height just over 7% lower, than those on graphite, against marks of 25% and 7%. It met our marks on 6 bond lengths in graphene's holes (1.2% off on average; 4 are EXAFS fits of N-doped carbon powders) and on adatoms' sites and magnetism (5 of 6 right, but not Co's site).", "known_errors": "The search can miss a lower path or minimum. A second one, with other random starts and twice the effort, moved 5 of 58 random cases' barriers by over 0.1 eV: one down by 0.4 eV (53%), and four up by 8 to 14%. Another learned potential led DFT to a barrier over 0.1 eV lower in 2 of 27 (by 4 to 5%), and to such a deeper minimum in 1 of 28 (by 7% of its binding). Cells about twice as large moved 10 barriers by 0.05 eV on average (1.5% of their mean, but 45% of the smallest), and their binding energies by up to 7%, though the cases that depend most on the k-mesh weren't among them. In 4 cases VASP, on the same structures, differed by up to 0.02 eV in the barrier (at most 8%) and up to 0.13 eV in the binding energy (29% of that one).", "definitions": "A minimum counts if the guest has pulled none of the sheet's atoms from its place and lies within 3.1 Å of the defect's axis, or else only where no other was found. A landing is the lowest such one that an atom dropped from that side relaxed into, which can lie within the sheet, or at which the proposed paths stopped at over 0.5 Å from the middle on that side, if the way from there has the same top. A barrier is the path's top over that landing, so it leaves out the energy to get away again afterwards. The binding energy is the free atom's and the empty sheet's, less that of the deepest minimum that counts, which needn't lie on the path. A height is over the sheet's middle plane, as that lies about the atom. The solid metal is fcc Pd.", "doubts": ["Some of these results are doubtful; see the notes after them."], "empty_sheet": {"cell": "C71", "unstrained_lattice_constant_A": 2.455, "faces_are_alike": true, "widest_straight_channel_radius_to_the_nuclei_A": 1.65, "buckling_A": 0.0, "cell_moment_muB": {"r²SCAN+rVV10": 2.0, "HSE06+rVV10": 2.0, "rev-vdW-DF2": 2.0, "RPBE": 2.0}, "work_function_of_the_upper_face_eV": 4.64, "about": "This is the lowest form that was found from starts near the plain cut. One whose atoms have hopped to other sites could be lower.", "largest_move_as_the_opening_relaxed_A": 0.21}, "free_atom_moment_muB": {"r²SCAN+rVV10": 0.0, "HSE06+rVV10": 0.0, "rev-vdW-DF2": 0.0, "RPBE": 0.0}, "outcome": "In r²SCAN+rVV10 the opening holds the atom 4.6 eV more tightly than the perfect sheet does, so getting away costs more than passing.", "energies": {"barrier_from_above_eV": {"r²SCAN+rVV10": 1.73, "HSE06+rVV10": 1.82, "rev-vdW-DF2": 1.83, "RPBE": 2.02}, "binding_energy_eV": {"r²SCAN+rVV10": 6.43, "HSE06+rVV10": 6.04, "rev-vdW-DF2": 6.38, "RPBE": 5.41}, "top_over_the_free_atom_eV": {"r²SCAN+rVV10": -4.69, "HSE06+rVV10": -4.22, "rev-vdW-DF2": -4.55, "RPBE": -3.39}, "deepest_minimum_over_the_solid_metal_eV": {"r²SCAN+rVV10": -1.99}, "top_over_the_solid_metal_eV": {"r²SCAN+rVV10": -0.26}, "deepest_minimum_over_an_adatom_on_the_perfect_sheet_eV": {"r²SCAN+rVV10": -4.64, "HSE06+rVV10": -4.6, "rev-vdW-DF2": -4.83, "RPBE": -4.52}, "top_over_an_adatom_on_the_perfect_sheet_eV": {"r²SCAN+rVV10": -2.9, "HSE06+rVV10": -2.78, "rev-vdW-DF2": -3.0, "RPBE": -2.51}}, "agreement": {"barrier_from_above": "The 4 functionals span 0.29 eV (17% of r²SCAN+rVV10's value), and agree on the sign.", "binding_energy": "The 4 functionals span 1.02 eV (16% of r²SCAN+rVV10's value), and agree on the sign.", "top_over_the_free_atom": "The 4 functionals span 1.30 eV (28% of r²SCAN+rVV10's value), and agree on the sign."}, "rates": {"about": "log₁₀ of the passages a second of an atom at the upper landing, by Arrhenius's law with an assumed, and not calculated, attempt frequency of 10¹³ per second. It leaves out getting away on the far side, and the atom's leaving by easier ways.", "at_100_C": {"r²SCAN+rVV10": -10.4, "HSE06+rVV10": -11.6, "rev-vdW-DF2": -11.7, "RPBE": -14.3, "spread_in_decades": 3.9}, "at_400_C": {"r²SCAN+rVV10": 0.0, "HSE06+rVV10": -0.6, "rev-vdW-DF2": -0.7, "RPBE": -2.1, "spread_in_decades": 2.2}}, "landing_from_above": {"height_A": 1.01, "nearest_neighbours_A": {"C": [1.93, 1.93, 1.93]}, "guest_hirshfeld_moment_muB": 0.0, "guest_bader_charge_e": 0.43, "largest_move_of_a_sheet_atom_A": 0.18, "cell_moment_muB": {"r²SCAN+rVV10": 0.0, "HSE06+rVV10": 0.0, "rev-vdW-DF2": 0.0, "RPBE": 0.0}, "work_function_of_the_upper_face_eV": 4.25}, "top_of_the_path": {"height_A": 0.0, "nearest_neighbours_A": {"C": [1.83, 1.84, 1.84]}, "guest_hirshfeld_moment_muB": 0.0, "guest_bader_charge_e": 0.35, "largest_move_of_a_sheet_atom_A": 0.2, "cell_moment_muB": {"r²SCAN+rVV10": 0.0, "HSE06+rVV10": 0.0, "rev-vdW-DF2": 0.0, "RPBE": 0.0}, "work_function_of_the_upper_face_eV": 4.47, "energy_of_bending_the_sheet_alone_eV": 0.67}, "path": {"about": "From above to below, in r²SCAN+rVV10, without the finer mesh. Energies count from the landing from above, and the images' include the smearing's entropy.", "steps": [{"minimum_eV": 0.0, "height_A": 1.01, "nearest_neighbours_A": {"C": [1.93, 1.93, 1.93]}}, {"hop": "climbed", "top_eV": 1.73, "images_height_A": [1.01, 0.74, 0.0, -0.74, -1.01], "images_eV": [0.0, 0.26, 1.73, 0.26, 0.0], "images_cell_moment_muB": [0, 0, 0, 0, 0]}, {"minimum_eV": 0.0, "height_A": -1.01, "nearest_neighbours_A": {"C": [1.93, 1.93, 1.93]}}], "crosses_this_far_from_the_axis_A": 0.0}, "structures": {"about": "Cartesian positions in Å, from r²SCAN+rVV10, of the guest and of 24 of the sheet's atoms about its way.", "cell": [[15.318, 0.0, 0.0], [-7.659, 13.265, 0.0], [0.0, 0.0, 14.0]], "empty": ["C 1.42 -0.82 0.00", "C -1.27 2.25 0.00", "C 0.03 1.68 0.00", "C -1.28 3.72 0.00", "C 1.29 -2.23 0.00", "C 2.57 -2.97 0.00", "C 2.57 0.00 0.00", "C 3.85 -0.74 0.00", "C 1.30 2.27 0.00", "C 2.57 1.50 0.00", "C 0.00 4.45 0.00", "C 1.30 3.74 0.00", "C 3.84 -2.22 0.00", "C 3.83 2.22 0.00", "C -3.86 -0.76 0.00", "C -3.85 -2.23 0.00", "C -2.59 -2.99 0.00", "C -2.58 -0.03 0.00", "C -1.44 -0.87 0.00", "C -3.82 2.20 0.00", "C -2.55 1.47 0.00", "C 0.00 -4.43 0.00", "C -1.32 -2.26 0.00", "C -0.01 -2.98 0.00"], "landing_from_above": ["Pd 0.00 0.00 1.09", "C 1.47 -0.85 0.17", "C -1.30 2.27 0.06", "C 0.00 1.70 0.17", "C -1.29 3.73 0.00", "C 1.32 -2.26 0.07", "C 2.59 -2.99 0.00", "C 2.62 -0.01 0.07", "C 3.88 -0.75 0.00", "C 1.30 2.27 0.06", "C 2.58 1.49 0.05", "C 0.00 4.45 -0.01", "C 1.29 3.74 0.00", "C 3.86 -2.23 -0.01", "C 3.84 2.22 0.01", "C -3.88 -0.75 0.00", "C -3.86 -2.23 -0.01", "C -2.59 -2.99 0.00", "C -2.62 -0.01 0.06", "C -1.47 -0.85 0.17", "C -3.84 2.22 0.01", "C -2.58 1.49 0.05", "C 0.00 -4.43 0.01", "C -1.32 -2.26 0.06", "C 0.00 -2.98 0.05"], "top_of_the_path": ["Pd 0.00 0.00 0.00", "C 1.59 -0.92 0.00", "C -1.32 2.32 0.00", "C 0.00 1.84 0.00", "C -1.30 3.77 0.00", "C 1.35 -2.31 0.00", "C 2.62 -3.02 0.00", "C 2.67 -0.01 0.00", "C 3.92 -0.76 0.00", "C 1.32 2.32 0.00", "C 2.59 1.50 0.00", "C 0.00 4.48 0.00", "C 1.30 3.77 0.00", "C 3.88 -2.24 0.00", "C 3.85 2.22 0.00", "C -3.92 -0.76 0.00", "C -3.88 -2.24 0.00", "C -2.62 -3.02 0.00", "C -2.67 -0.01 0.00", "C -1.59 -0.92 0.00", "C -3.85 2.22 0.00", "C -2.59 1.50 0.00", "C 0.00 -4.44 0.00", "C -1.35 -2.31 0.00", "C 0.00 -2.99 0.00"]}, "notes_on_the_results": {"doubts": ["The program couldn't confirm that the top is a first-order saddle."]}, "run_times": ["relaxation with r²SCAN+rVV10 in our DFT code (2 atoms): 4 s on 8 vCPUs (AMD EPYC).", "starting structures, relaxed by the learned potential PET-MAD-S 1.6 (71 atoms): 55 s on 4 vCPUs (AMD EPYC).", "r²SCAN+rVV10 relaxations in our DFT code, with searches for lower electronic states, 17 runs (71 to 72 atoms): 135 to 552 s each on 16 vCPUs (AMD EPYC, Intel Xeon).", "a search for resting places and paths, by the learned potential PET-MAD-S 1.6 (72 atoms): 675 s on 8 vCPUs (AMD EPYC).", "r²SCAN+rVV10 climbing elastic band in our DFT code, with a search for lower electronic states at its top (72 atoms): 563 s on 16 vCPUs (Intel Xeon).", "single points in our DFT code, with searches for lower electronic states, by r²SCAN+rVV10, rev-vdW-DF2, RPBE, 4 runs (1 to 72 atoms): 144 to 1,487 s each on 16 vCPUs (AMD EPYC, Intel Xeon).", "HSE06+rVV10 single point in our DFT code, started from r²SCAN+rVV10's, with searches for lower electronic states, 2 runs (72 atoms): 37 to 38 s each on one H100.", "single points in our DFT code, with searches for lower electronic states, by r²SCAN+rVV10 (71 atoms): 554 s on 16 vCPUs (Intel Xeon).", "HSE06+rVV10 single point in our DFT code, started from r²SCAN+rVV10's, with searches for lower electronic states, 2 runs (1 to 71 atoms): 21 to 32 s each on one H200.", "r²SCAN+rVV10 relaxation of the solid metal in our DFT code (1 atoms): 17 s on 8 vCPUs (AMD EPYC)."]}